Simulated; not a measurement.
{"formula": "CuAg2Zn4", "space_group": "P1", "property": "plasma frequency and Fermi velocity", "method": {"name": "r²SCAN", "program": "The DFT code and BoltzTraP2 26.3.1", "known_error": "In our tests on 28 metals, its plasma frequencies missed the measured ones by 13% in the median and were mostly too high, most of all in the magnets Fe and FeSn, at 1.7 and 2.6 times the measured."}, "notes": ["BoltzTraP2 interpolated the bands from 12181 irreducible k-points. The sums over the Fermi surface are at 300 K, without spin–orbit coupling. The plasma frequency is Drude's, unscreened. All electrons are taken to have one mean free path λ, which isn't calculated. Correlations that make electrons heavier are left out."], "values": {"plasma_frequency_eV": 6.92, "rms_fermi_velocity_1e5_m_per_s": 10.6, "resistivity_times_mean_free_path_1e-16_ohm_m2": 11.6, "lowest_plasma_frequency_eV": 6.59, "highest_plasma_frequency_eV": 7.24, "resistivity_times_mean_free_path_along_best_axis_1e-16_ohm_m2": 10.9, "resistivity_times_mean_free_path_along_worst_axis_1e-16_ohm_m2": 12.5}, "structure": {"cell": {"a": 5.446, "b": 6.521, "c": 6.786, "alpha": 113.5, "beta": 102.12, "gamma": 102.09}, "sites": [["Cu", "1a", 0, 0, 0], ["Cu", "1a", 0.3162, 0.5486, 0.8332], ["Ag", "1a", 0.2593, 0.8083, 0.2566], ["Ag", "1a", 0.4542, 0.154, 0.7222], ["Ag", "1a", 0.6804, 0.2984, 0.4366], ["Ag", "1a", 0.7637, 0.8085, 0.2765], ["Zn", "1a", 0.075, 0.733, 0.6107], ["Zn", "1a", 0.1677, 0.2676, 0.4198], ["Zn", "1a", 0.369, 0.3872, 0.1288], ["Zn", "1a", 0.5006, 0.9748, 0.0086], ["Zn", "1a", 0.572, 0.7325, 0.6072], ["Zn", "1a", 0.8335, 0.5775, 0.8725], ["Zn", "1a", 0.8798, 0.3818, 0.1372], ["Zn", "1a", 0.9561, 0.1589, 0.7207]], "relaxed_in": "r²SCAN", "starting_structure": "a calculated one from the Alexandria database"}, "ground_state": {"method": "r²SCAN", "program": "dft", "energy_above_hull_meV_per_atom": 50, "magnetic_order": "none"}, "notes_on_the_results": {"notes": ["The plasma frequency is 7.24 eV at 14° from [01−1], 6.92 at 15° from [1−1−1] and 6.59 at 16° from [111], with a root mean square of 6.92. On their own k-mesh, these sums have 0.24 states per eV and atom at the Fermi level.", "The resistivity times λ is 10.9 × 10⁻¹⁶ Ω m² at 12° from c, 11.4 at 21° from a and 12.5 at 20° from [111], with a harmonic mean of 11.6."]}, "run_times": {"this_property": ["r²SCAN single point with band energies, 25 runs (14 atoms, 240 k-points): from 32 s (bands at 320 k-points) to 3.7 min (bands at 1,015 k-points) on 16 vCPUs, summing to 49 min.", "BoltzTraP2, band interpolation and Boltzmann transport, 3 runs (14 atoms, 6 bands): from 14 s (190 irreducible k-points) to 17 s (542 irreducible k-points) on 4 vCPUs (Intel Xeon), summing to 46 s.", "BoltzTraP2, band interpolation and Boltzmann transport, 2 runs (14 atoms, 6 bands): 49 s (4,251 irreducible k-points) and 5.9 min (12,181 irreducible k-points) on 32 vCPUs (AMD EPYC).", "Together these used 17 vCPU-hours."]}}